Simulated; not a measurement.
{"formula": "Y6Ag5Au", "space_group": "Cmmm", "property": "surface energy and work function", "of": {"face": "(0 0 1)", "terminations": ["Ag2Au, with 3 Y at 1.80 Å beneath it as cut", "3 Y, with 3 Ag at 1.82 Å beneath it as cut"]}, "method": {"name": "r²SCAN on a slab", "program": "dft", "known_error": "In our r²SCAN tests, work functions were 0.2 eV too low on average and up to 0.7 (37 faces of 16 crystals), and five elements' mean surface energies within 21% of measurement; compounds' are untested."}, "notes": ["The surface stress is rough: in our test on one face of a metal, it went from 0.8 to 1.9 N/m with the mesh and the thickness.", "The cut breaks 20.4 Y–Ag (3.09 to 3.18 Å), 10.2 Y–Au (3.11 Å), 7.7 Y–Y (3.56 to 3.61 Å), 5.1 Ag–Ag (3.62 Å) and 2.6 Ag–Au (3.62 Å) bonds per nm², for the two new faces together.", "The slab's two sides differ, so its energy and stress are their means, and any pair of numbers is in the order of the terminations.", "The slab is bare and stoichiometric. A learned potential (PET-OMat) chose its cut and starting positions, from which r²SCAN relaxed it, with its middle held. A reconstruction may have been missed, and no other thickness was tried.", "The values leave out spin–orbit coupling."], "structure": {"cell": {"a": 5.11, "b": 15.344, "c": 7.238}, "sites": [["Y", "4k", 0, 0, 0.2539], ["Y", "8n", 0, 0.3352, 0.2507], ["Ag", "2b", 0.5, 0, 0], ["Ag", "4i", 0, 0.1662, 0], ["Ag", "4j", 0, 0.1715, 0.5], ["Au", "2c", 0.5, 0, 0.5]], "relaxed_in": "r²SCAN", "starting_structure": "a calculated one from the Alexandria database", "slab": {"atoms": 24, "thickness_A": 14.5, "surface_cell": {"a": 5.11, "b": 8.09, "gamma": 108.4}}}, "values": {"mean_surface_energy_J_per_m2": 1.33, "work_function_eV": [4.09, 3.27], "mean_tensile_surface_stress_averaged_over_directions_N_per_m": 0.6, "outer_atoms_move_out_from_slab_middle_A": [{"Ag": -0.05, "Au": -0.28}, {"Y": -0.11}]}, "ground_state": {"method": "r²SCAN", "program": "dft", "energy_above_hull_meV_per_atom": 1, "magnetic_order": "none"}, "notes_on_the_results": {"notes": ["Another cut of this face gives 1.27 J/m², as the mean of its two sides.", "Another cut of this face gives 1.25 J/m²."]}, "run_times": {"this_property": ["The learned potential PET-OMat, first guess at the structure, which DFT may not use (12 atoms): 10 s on 4 vCPUs (AMD EPYC).", "The learned potential PET-OMat, screening and relaxations of candidate slabs, 3 runs (at most 112 atoms): from 23 s (1 face) to 3.5 min (14 faces) on 16 vCPUs, summing to 4.8 min.", "r²SCAN relaxation in a fixed cell, 5 runs (cell with vacuum): from 21 s (24 atoms, 40 k-points, 4 steps) to 1.9 min (48 atoms, 24 k-points, 5 steps) on 16 vCPUs (AMD EPYC), summing to 4.2 min.", "r²SCAN single point, 9 runs: from 15 s (12 atoms, 1,089 k-points) to 85 s (48 atoms, 44 k-points, cell with vacuum) on 16 vCPUs (AMD EPYC), summing to 6.9 min.", "Together these used 4.3 vCPU-hours.", "These runs were for 5 cuts of its faces together."]}}